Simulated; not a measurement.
{"formula": "LaPtCu2Ga2", "space_group": "Cmmm", "property": "orbital make-up of the electronic states", "method": {"name": "r²SCAN, with Löwdin's projections of the states", "program": "our DFT code", "known_error": "In our tests on 61 crystals, our DFT code and VASP agreed within 0.05 eV on a centre and 1 point on a share nine times in ten, but another choice of orbitals often changes a share by 10 to 60% of itself, and typically moves a centre by 0.1 eV, or by 0.3 for an early metal's d and 0.7 for a metal's p."}, "notes": ["Our DFT code projects the states on free atoms' orbitals, made orthogonal by Löwdin's method, and our own script averages over energy, so counts and shares are approximate.", "A shell's centre is the mean energy of the middle 80% of its filled states, over all its element's atoms, and its marks are the means around their 10% and 90% points. Its count includes its share of the bonds, so a formally empty shell has one too.", "Energies are from the Fermi level, and states are counted down to −12 eV, or −17 for La 5d, Ga 4s and Ga 4p. A shell may have gaps between its marks, so its centre is a mean and needn't be a level. Weight in a distant band can pull a mark far out, and the centre too.", "Densities of states are of both spins, and are converged to about 5%, except beside narrow peaks and in dips. Those at the Fermi level are averaged over about 0.1 eV, so beside a steep edge they take in its tail.", "The rest of the states lies in shells that aren't named, such as most elements' outer s, or in no orbital, as between the atoms. Most metals' empty p shells aren't projected on, so their neighbours' counts and shares take in part of that weight.", "The d shell of La is wide enough to take in part of the neighbours' states, so its weight in the filled states and at the Fermi level can be too high.", "The f shell of La is empty in the free atom, so its count is mixed in from other states, and its weight in the filled states and at the Fermi level depends much on the projection.", "These states are calculated without spin–orbit coupling, which would split Pt 5d."], "structure": {"cell": {"a": 5.366, "b": 9.769, "c": 3.949}, "sites": [["La", "2a", 0, 0, 0], ["Pt", "2c", 0.5, 0, 0.5], ["Cu", "4f", 0.25, 0.25, 0.5], ["Ga", "4i", 0, 0.3237, 0]], "relaxed_in": "r²SCAN", "starting_structure": "a calculated one from the Open Quantum Materials Database"}, "values": {"filled_shells": {"La 5d": {"electrons_per_atom": 2.3, "centre_eV": -2.65, "lower_mark_eV": -7.1, "upper_mark_eV": -0.2}, "La 4f": {"electrons_per_atom": 0.2, "centre_eV": -2.25, "lower_mark_eV": -5.0, "upper_mark_eV": -0.2}, "Pt 5d": {"electrons_per_atom": 9.0, "centre_eV": -3.61, "lower_mark_eV": -5.2, "upper_mark_eV": -2.0}, "Cu 3d": {"electrons_per_atom": 9.7, "centre_eV": -3.33, "lower_mark_eV": -4.4, "upper_mark_eV": -2.4}, "Ga 4s": {"electrons_per_atom": 1.2, "centre_eV": -7.08, "lower_mark_eV": -9.3, "upper_mark_eV": -2.1}, "Ga 4p": {"electrons_per_atom": 2.3, "centre_eV": -3.49, "lower_mark_eV": -7.0, "upper_mark_eV": -0.6}}, "states_at_the_fermi_level_per_eV_per_atom": 0.55, "mean_states_per_eV_per_atom_in_ranges_from_the_fermi_level": {"−1.5 to 0 eV": 0.45, "−0.3 to 0 eV": 0.57, "0 to 0.3 eV": 0.57, "0 to 1.5 eV": 0.45}, "shares_at_the_fermi_level_percent": {"La 5d": 30, "Ga 4p": 26, "Pt 5d": 11, "Cu 3d": 9, "Ga 4s": 3, "La 4f": 3, "the rest": 17}, "states_at_the_fermi_level_per_eV_per_atom_of_its_element": {"La 5d": 1.0, "La 4f": 0.086, "Pt 5d": 0.37, "Cu 3d": 0.15, "Ga 4s": 0.056, "Ga 4p": 0.43}}, "ground_state": {"method": "r²SCAN", "program": "our DFT code", "energy_above_hull_meV_per_atom": 108, "magnetic_order": "none"}, "notes_on_the_results": {"notes": ["Within 1.5 eV of the Fermi level the density of states, per eV and atom and averaged over about 0.1 eV, is highest (0.58) at +0.20 eV. Within 1.5 eV of the Fermi level it is lowest (0.29) at +1.00 eV."]}, "run_times": {"this_property": ["Our DFT code, r²SCAN single point with density of states (6 atoms, 576 k-points, 3,332-point k-mesh for the density of states): 22 s on 16 vCPUs (Intel Xeon)."]}}